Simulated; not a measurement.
{"material": "amorphous SiO₂/largely crystalline HfO₂ with an oxide layer of 50% Ce and 50% Sc", "family": "dipole layers between amorphous silica and largely crystalline hafnia", "design": {"dopant": "Sc", "codopant": "Ce", "share": 50}, "added_cations_1e14_per_cm2": {"Ce": 3.63, "Sc": 3.63}, "method": "Learned potentials made this structure. NEP89 quenched the two films, and PET-MAD relaxed them, and then, with every mass set to 25 u, melted the middle of the stack at 5000 K, held it at 3200 K for 4.5 ps, cooled it to 1400 K in 9 ps and then to 100 K, and relaxed it. r²SCAN at 500 eV (PAW, Γ point, dipole correction) then relaxed it for up to 12 steps, towards 0.12 eV/Å. Atoms tagged 0 stayed where the potentials put them, and those tagged 2 moved as one body. The undoped stacks' and crystalline oxides' values were calculated beforehand in the DFT code, with the same PAW files. A threshold shift is the vacuum step of a blank, which is the same stack with a layer of HfO₂, less this stack's.", "check_against_measurements": "This method missed its check: for six elements, differences between mean shifts were 0.32 V off, where 0.25 was allowed and predicting no change gives 0.44. That supports a large change's direction, and not its size. The other quantities are unchecked. No measured shift was compared for Ce. Measured with Sc alone, in other stacks: −0.05 V for a whole film of its oxide, with fixed charge taken out (Adachi et al., ECS Transactions 11(4), 157, 2007).", "limits": "There is no silicon channel, gate metal or fixed charge, and the layer was put at the interface by hand. The potentials have no explicit long-range electrostatics. PET-MAD's energies favour large dipoles more than r²SCAN's do, so it probably exaggerates differences between layers. The slab's free faces can set its gap. The melt's height is fixed by an assumed volume for each oxide, which the added thickness mostly repeats.", "note": "This is one small glass. Its step scatters from glass to glass by 0.6 to 1.2 V, depending on the layer, so only the mean of many is a prediction. A state's shares are as the DFT code divides it among the atoms, and another division would give other shares.", "zero_of_the_shifts": "The blank only adds HfO₂ to HfO₂, which should shift nothing, yet its vacuum step lies 0.26 ± 0.05 V from that of the stack with no layer, for an unknown cause. So the zero of these shifts is unsure by about that much, and those from the blank were mostly more negative than the measured ones.", "threshold_shift_of_all_cells_V": {"mean": -0.417, "standard_error": 0.062, "cells": 126, "mean_from_the_stack_with_no_layer": -0.152}, "r2SCAN": {"vacuum_step_hafnia_less_silica_eV": -0.804, "slab_gap_eV": 0.952, "highest_filled_state_shares": {"O": 0.96, "Si": 0.0, "Hf": 0.04, "Sc": 0.0, "Ce": 0.0}, "lowest_empty_state_shares": {"O": 0.04, "Si": 0.0, "Hf": 0.0, "Sc": 0.0, "Ce": 0.96}, "threshold_shift_V": -0.611, "largest_force_left_eV_per_angstrom": 0.054, "dopants": {"Ce": {"effective_coordination_number": 5.39, "oxygen_bond_angstrom": 2.255, "share_of_its_oxygens_on_Si": 0.62, "share_of_its_oxygens_on_Hf": 0.38}, "Sc": {"effective_coordination_number": 4.46, "oxygen_bond_angstrom": 2.046, "share_of_its_oxygens_on_Si": 0.53, "share_of_its_oxygens_on_Hf": 0.47}}, "Si_O_Si_bridges": 38, "oxygens_on_one_Si": 20, "O_O_bonds": 0}, "structure_from_the_learned_potentials": {"cell_angstrom": [10.5, 10.5, 29.0], "elements": "O O O O O Si Si O Si Si Si O Si Si O O O Si O Si Si O O Si Si Si O O O O O Si O O O O O O O O Si O O O Si O O O O O O O O Si O O O Si Si O Si Si Si O Si O Si O O O O O Hf O O O Hf O Hf O O O O O O O Hf O O O Hf Hf O O O O Hf O O O O O O Hf Hf O Hf O Hf O O Hf O O Hf Hf O O Hf O Hf O Hf O Hf O Hf O O Hf O Hf O O Hf O O O O O O O Hf Hf O Sc Sc Ce Ce O O O O O Ce Ce Sc Sc O O O O O O O O", "tags": "1010110000001111001011010011000100110011101000010101110010110100101101102112222212121122122122212121111111122221112221122112111222121212212112111111111111111111111111", "positions_angstrom": [[6.098, 9.349, 9.801], [6.463, 9.793, 5.18], [8.708, 6.523, 11.935], [7.145, 3.904, 5.561], [7.206, 4.222, 11.882], [9.441, 0.807, 9.013], [5.062, 9.721, 6.018], [4.737, 3.018, 6.104], [2.286, 0.317, 6.097], [1.471, 7.931, 7.366], [6.609, 5.971, 8.453], [3.157, 4.156, 7.834], [9.416, 4.131, 15.341], [7.929, 5.446, 11.065], [1.326, 7.934, 8.977], [0.799, 4.748, 12.262], [5.326, 6.929, 8.078], [5.747, 4.28, 6.295], [3.636, 8.252, 10.132], [3.699, 2.698, 7.294], [2.278, 7.331, 10.156], [5.132, 2.803, 10.932], [3.79, 0.089, 5.461], [5.892, 3.268, 12.285], [8.681, 3.822, 6.128], [6.807, 9.943, 8.447], [8.624, 4.918, 16.541], [5.006, 9.065, 12.2], [4.597, 8.189, 5.908], [6.177, 4.528, 7.846], [0.676, 4.201, 8.472], [4.035, 2.015, 10.06], [8.748, 3.639, 7.748], [8.982, 10.395, 5.241], [9.548, 0.001, 15.007], [6.824, 6.014, 10.034], [1.889, 9.407, 6.809], [8.011, 6.479, 7.732], [9.776, 2.295, 9.711], [10.222, 10.355, 10.029], [2.211, 4.289, 9.144], [4.516, 2.015, 8.512], [4.802, 4.067, 13.17], [9.978, 0.842, 7.457], [9.97, 1.032, 5.841], [5.452, 10.163, 7.557], [8.366, 7.775, 5.418], [2.627, 2.949, 10.06], [2.732, 6.909, 7.114], [3.956, 0.428, 10.516], [0.962, 0.732, 5.233], [1.538, 7.463, 11.581], [6.459, 2.027, 13.095], [4.674, 9.412, 10.647], [9.45, 2.54, 5.482], [2.49, 1.681, 6.971], [4.974, 6.3, 14.437], [7.912, 9.303, 5.759], [9.166, 9.138, 14.219], [7.804, 0.635, 8.983], [9.066, 6.73, 6.472], [4.733, 4.685, 14.69], [4.341, 6.862, 6.769], [4.889, 5.607, 5.864], [2.54, 8.06, 16.071], [9.337, 5.275, 5.791], [9.718, 3.752, 8.998], [8.367, 7.647, 18.468], [0.046, 7.358, 6.803], [2.499, 5.714, 9.855], [9.123, 4.662, 10.202], [7.828, 9.237, 7.392], [9.606, 9.342, 22.28], [1.35, 1.554, 16.143], [5.278, 2.362, 17.955], [0.218, 0.592, 22.001], [6.937, 7.592, 23.371], [5.786, 2.342, 23.81], [4.346, 2.34, 22.291], [2.978, 9.334, 23.753], [4.348, 5.862, 20.094], [0.534, 5.842, 23.816], [6.786, 0.085, 19.106], [5.786, 5.845, 23.81], [4.502, 2.381, 20.268], [9.199, 2.37, 20.257], [6.938, 4.093, 23.376], [2.976, 5.837, 23.764], [0.148, 0.827, 18.581], [0.219, 4.09, 22.004], [9.603, 2.342, 22.283], [3.122, 7.551, 19.601], [2.94, 0.59, 21.805], [5.466, 4.09, 21.995], [2.977, 2.332, 23.769], [0.045, 6.857, 17.464], [9.604, 5.842, 22.279], [3.589, 1.358, 14.889], [0.534, 2.339, 23.82], [1.554, 6.233, 19.686], [8.793, 10.161, 17.524], [6.893, 8.083, 16.129], [10.191, 9.007, 12.96], [3.076, 0.298, 16.434], [10.235, 7.518, 19.394], [3.782, 8.853, 15.321], [8.608, 6.96, 16.7], [5.467, 7.588, 21.985], [4.349, 5.838, 22.29], [2.944, 7.578, 21.805], [8.225, 2.346, 23.748], [1.683, 4.117, 19.958], [1.799, 6.89, 15.226], [0.532, 4.069, 15.574], [1.686, 7.587, 23.39], [1.684, 4.087, 23.396], [8.194, 4.092, 21.791], [9.243, 4.824, 13.908], [4.826, 0.625, 19.222], [8.194, 0.596, 21.791], [6.934, 0.593, 23.374], [9.49, 5.761, 20.155], [1.549, 0.397, 19.875], [8.225, 9.343, 23.741], [8.838, 4.019, 19.236], [9.61, 9.411, 20.195], [8.726, 0.549, 19.468], [2.941, 4.08, 21.812], [0.535, 9.34, 23.818], [4.351, 9.338, 22.282], [8.586, 2.322, 17.828], [1.686, 0.588, 23.392], [6.872, 0.893, 15.925], [0.222, 7.593, 21.996], [4.972, 4.01, 19.243], [5.786, 9.342, 23.804], [8.226, 5.846, 23.743], [1.46, 2.286, 20.457], [8.196, 7.59, 21.789], [1.665, 9.36, 16.465], [4.195, 9.328, 20.111], [5.464, 0.592, 21.989], [9.934, 1.161, 16.662], [6.846, 9.822, 17.126], [3.053, 7.291, 17.48], [0.162, 0.152, 11.93], [7.756, 1.032, 14.063], [0.188, 6.629, 13.027], [9.943, 3.207, 12.336], [0.277, 4.095, 18.499], [4.852, 10.165, 17.398], [3.233, 4.322, 15.264], [2.894, 0.791, 18.493], [1.089, 1.868, 12.866], [1.703, 5.325, 16.944], [5.547, 8.249, 14.083], [6.792, 2.852, 16.818], [2.168, 2.593, 14.581], [5.903, 4.119, 15.628], [7.613, 9.438, 13.786], [9.385, 7.716, 14.964], [8.934, 2.569, 15.199], [3.057, 4.157, 18.47], [9.08, 1.244, 12.414], [1.506, 8.802, 19.593], [6.891, 4.31, 18.726]]}, "structure_after_r2SCAN": {"cell_angstrom": [10.5, 10.5, 29.0], "elements": "O O O O O Si Si O Si Si Si O Si Si O O O Si O Si Si O O Si Si Si O O O O O Si O O O O O O O O Si O O O Si O O O O O O O O Si O O O Si Si O Si Si Si O Si O Si O O O O O Hf O O O Hf O Hf O O O O O O O Hf O O O Hf Hf O O O O Hf O O O O O O Hf Hf O Hf O Hf O O Hf O O Hf Hf O O Hf O Hf O Hf O Hf O Hf O O Hf O Hf O O Hf O O O O O O O Hf Hf O Sc Sc Ce Ce O O O O O Ce Ce Sc Sc O O O O O O O O", "tags": "1010110000001111001011010011000100110011101000010101110010110100101101102112222212121122122122212121111111122221112221122112111222121212212112111111111111111111111111", "positions_angstrom": [[6.088, 9.349, 9.798], [6.463, 9.793, 5.18], [8.688, 6.44, 11.943], [7.145, 3.904, 5.561], [7.128, 4.193, 11.833], [9.435, 0.78, 9.0], [5.062, 9.721, 6.018], [4.737, 3.018, 6.104], [2.286, 0.317, 6.097], [1.471, 7.931, 7.366], [6.609, 5.971, 8.453], [3.157, 4.156, 7.834], [9.288, 3.828, 15.21], [7.905, 5.396, 11.047], [1.314, 7.908, 8.98], [0.687, 4.539, 12.159], [5.326, 6.929, 8.078], [5.747, 4.28, 6.295], [3.638, 8.21, 10.072], [3.699, 2.698, 7.294], [2.277, 7.296, 10.144], [5.137, 2.705, 10.891], [3.79, 0.089, 5.461], [5.862, 3.201, 12.238], [8.681, 3.822, 6.128], [6.807, 9.943, 8.447], [8.506, 4.57, 16.443], [4.92, 9.041, 12.161], [4.597, 8.189, 5.908], [6.177, 4.528, 7.846], [0.676, 4.201, 8.472], [4.001, 1.969, 10.037], [8.748, 3.639, 7.748], [8.982, 10.395, 5.241], [9.401, -0.274, 14.838], [6.817, 6.024, 10.033], [1.889, 9.407, 6.809], [8.011, 6.479, 7.732], [9.784, 2.265, 9.698], [10.22, 10.283, 9.961], [2.21, 4.267, 9.14], [4.516, 2.015, 8.512], [4.698, 3.924, 13.091], [9.978, 0.842, 7.457], [9.97, 1.032, 5.841], [5.452, 10.163, 7.557], [8.366, 7.775, 5.418], [2.613, 2.919, 10.043], [2.732, 6.909, 7.114], [3.898, 0.382, 10.466], [0.962, 0.732, 5.233], [1.586, 7.4, 11.593], [6.492, 2.002, 13.053], [4.639, 9.39, 10.597], [9.45, 2.54, 5.482], [2.49, 1.681, 6.971], [4.755, 6.11, 14.368], [7.912, 9.303, 5.759], [9.03, 8.854, 14.062], [7.796, 0.64, 8.98], [9.066, 6.73, 6.472], [4.567, 4.491, 14.622], [4.341, 6.862, 6.769], [4.889, 5.607, 5.864], [2.354, 7.764, 15.88], [9.337, 5.275, 5.791], [9.724, 3.73, 8.989], [8.19, 7.262, 18.296], [0.046, 7.358, 6.803], [2.513, 5.686, 9.847], [9.082, 4.614, 10.18], [7.828, 9.237, 7.392], [9.399, 8.952, 22.079], [1.206, 1.264, 16.008], [5.062, 2.009, 17.741], [0.012, 0.203, 21.799], [6.731, 7.202, 23.17], [5.579, 1.952, 23.609], [4.14, 1.951, 22.089], [2.771, 8.944, 23.552], [4.148, 5.492, 19.891], [0.327, 5.453, 23.615], [6.609, -0.25, 18.903], [5.58, 5.456, 23.609], [4.327, 1.998, 20.069], [8.998, 2.004, 20.049], [6.732, 3.703, 23.175], [2.77, 5.447, 23.563], [-0.033, 0.452, 18.42], [0.013, 3.701, 21.802], [9.397, 1.953, 22.082], [2.947, 7.186, 19.411], [2.734, 0.201, 21.604], [5.26, 3.701, 21.793], [2.771, 1.943, 23.568], [-0.124, 6.527, 17.264], [9.398, 5.453, 22.078], [3.44, 1.084, 14.731], [0.328, 1.95, 23.619], [1.385, 5.852, 19.407], [8.62, 9.815, 17.33], [6.724, 7.786, 15.935], [10.104, 8.758, 12.846], [2.912, -0.001, 16.255], [10.059, 7.14, 19.221], [3.582, 8.581, 15.122], [8.431, 6.624, 16.53], [5.261, 7.199, 21.784], [4.142, 5.449, 22.088], [2.737, 7.189, 21.603], [8.018, 1.956, 23.547], [1.461, 3.719, 19.795], [1.614, 6.624, 15.002], [0.412, 3.785, 15.38], [1.48, 7.198, 23.188], [1.478, 3.698, 23.195], [7.987, 3.702, 21.59], [9.098, 4.589, 13.812], [4.648, 0.248, 19.044], [7.987, 0.207, 21.59], [6.728, 0.203, 23.172], [9.349, 5.352, 19.949], [1.384, 0.015, 19.693], [8.019, 8.953, 23.54], [8.651, 3.64, 19.002], [9.406, 9.015, 19.997], [8.548, 0.168, 19.296], [2.735, 3.69, 21.611], [0.329, 8.95, 23.616], [4.144, 8.949, 22.081], [8.395, 1.97, 17.622], [1.48, 0.199, 23.19], [6.7, 0.584, 15.716], [0.015, 7.203, 21.794], [4.775, 3.636, 19.059], [5.58, 8.952, 23.602], [8.019, 5.456, 23.542], [1.246, 1.897, 20.295], [7.99, 7.2, 21.587], [1.482, 9.06, 16.293], [4.004, 8.953, 19.902], [5.258, 0.203, 21.787], [9.791, 0.836, 16.519], [6.679, 9.534, 16.928], [2.878, 6.971, 17.267], [0.116, -0.059, 11.883], [7.66, 0.768, 13.897], [0.198, 6.436, 12.984], [9.798, 3.004, 12.254], [0.116, 3.704, 18.278], [4.682, 9.826, 17.197], [3.075, 4.083, 15.167], [2.718, 0.43, 18.323], [0.956, 1.665, 12.774], [1.53, 5.001, 16.849], [5.404, 8.031, 13.966], [6.587, 2.532, 16.644], [2.026, 2.342, 14.474], [5.734, 3.953, 15.575], [7.49, 9.163, 13.6], [9.235, 7.451, 14.831], [8.829, 2.271, 15.034], [2.848, 3.778, 18.312], [8.997, 1.011, 12.27], [1.317, 8.418, 19.418], [6.697, 3.917, 18.543]]}, "run_times": ["melt and quench of 2 cells with the learned potential PET-MAD, 64 runs (166 atoms): 2,159 to 4,455 s each on 4 vCPUs (AMD EPYC, Intel Xeon).", "r²SCAN relaxation, 127 runs (166 atoms): 387 to 5,953 s each on 16 vCPUs (AMD EPYC, Intel Xeon).", "HSE06 single point, 4 runs (166 atoms): 468 to 1,099 s each on 16 vCPUs (AMD EPYC, Intel Xeon)."]}